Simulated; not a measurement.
{"material": "amorphous Si₇₃H₂₇ at 1.958 g/cm³", "nominal_atomic_percent": {"H": 27.0, "Si": 73.0}, "how_its_cells_were_made": "Learned potentials (NEPs) cooled 6 melts of about 126 atoms (starting temperature 2000 to 2300 K) at 18 to 290 K/ps, at the stated density. Of several coolings of each, the amorphous one of lowest energy was annealed by the learned potential PET-MAD. The amorphous ones were 6 from NEP89. VASP, in r²SCAN+rVV10 without spin, then relaxed each glass's atoms at 0 K. Springs hindered gas molecules from forming while it was hot. The density is an input. So fast a quench leaves far more dangling bonds than a real film has, and the composition may really crystallise or unmix.", "cell": "Number 4 of 6. One cell's values scatter about the glass's.", "atoms_in_the_cell": {"H": 34, "Si": 92}, "structure": {"method": "A learned potential's quench, last relaxed in r²SCAN+rVV10 by our DFT code.", "cubic_cell_side_angstrom": 13.046, "positions_angstrom": {"H": [[12.26, 1.45, 4.7], [10.17, 5.26, 1.61], [9.36, 11.23, 8.58], [3.14, 3.02, 8.94], [7.2, 8.57, 0.42], [8.01, 10.35, 1.7], [12.53, 7.85, 2.71], [11.91, 12.86, 3.09], [10.91, 12.67, 7.11], [0.61, 4.62, 1.39], [7.82, 11.57, 3.74], [9.78, 6.83, 6.83], [9.68, 3.03, 6.42], [11.26, 7.21, 12.03], [9.7, 9.03, 7.73], [12.51, 3.04, 1.61], [12.88, 11.13, 4.17], [10.32, 2.73, 3.29], [10.95, 8.91, 5.54], [11.24, 12.48, 12.31], [0.91, 2.6, 3.07], [9.39, 0.24, 0.66], [9.53, 9.35, 12.21], [0.94, 6.56, 0.69], [12.56, 9.08, 0.88], [8.64, 9.31, 5.64], [9.93, 1.86, 11.94], [9.25, 0.43, 5.7], [10.98, 4.86, 3.4], [7.52, 10.68, 12.35], [10.86, 9.43, 9.78], [6.83, 11.97, 7.3], [9.33, 6.18, 4.33], [6.74, 8.61, 3.02]], "Si": [[0.72, 8.42, 9.67], [2.05, 0.94, 3.38], [6.07, 6.38, 7.61], [1.24, 2.01, 10.09], [1.58, 1.92, 12.38], [8.28, 1.54, 5.49], [0.57, 10.42, 5.26], [3.01, 11.84, 2.98], [0.88, 11.54, 7.22], [7.5, 0.19, 10.21], [5.43, 1.97, 3.18], [5.47, 1.61, 7.35], [0.54, 9.89, 0.17], [4.73, 4.04, 4.16], [6.53, 0.33, 12.31], [1.73, 6.4, 10.65], [12.46, 7.55, 7.92], [6.3, 11.6, 5.94], [6.86, 3.77, 11.01], [7.34, 8.42, 10.12], [8.31, 5.09, 4.4], [3.9, 6.62, 9.84], [7.48, 4.89, 6.58], [10.57, 2.75, 9.4], [3.83, 8.43, 3.86], [2.97, 4.91, 2.92], [5.96, 5.76, 1.18], [4.77, 11.89, 12.75], [7.17, 9.38, 5.86], [3.61, 1.51, 1.76], [0.41, 5.42, 7.65], [4.1, 11.18, 6.36], [8.46, 10.01, 11.4], [5.23, 0.71, 9.5], [7.5, 2.67, 7.4], [3.92, 10.12, 11.5], [2.17, 6.69, 12.89], [2.25, 11.38, 10.43], [12.16, 1.01, 9.64], [3.36, 3.79, 6.05], [2.74, 12.94, 7.08], [7.33, 11.51, 2.33], [9.02, 6.81, 9.82], [4.15, 9.33, 7.73], [0.75, 4.4, 9.77], [7.41, 2.42, 1.96], [8.25, 2.38, 9.64], [2.22, 1.69, 5.62], [2.26, 6.77, 4.13], [0.85, 4.07, 2.75], [13.02, 7.21, 3.97], [2.77, 0.0, 0.08], [5.88, 7.89, 0.31], [9.26, 11.67, 10.0], [2.27, 5.84, 6.3], [6.08, 8.02, 4.24], [11.67, 4.24, 10.8], [5.28, 2.15, 11.49], [9.26, 5.75, 7.73], [3.86, 7.04, 7.46], [5.02, 11.21, 1.93], [10.5, 3.83, 7.38], [12.64, 1.88, 0.68], [2.09, 9.97, 8.63], [10.41, 6.07, 11.55], [6.27, 5.75, 3.55], [12.26, 0.11, 7.52], [2.82, 10.32, 4.66], [3.56, 3.01, 12.99], [2.86, 0.34, 9.38], [9.67, 4.73, 0.3], [7.42, 4.18, 0.27], [0.03, 0.25, 2.27], [10.89, 2.84, 12.55], [7.96, 0.34, 1.1], [5.53, 5.0, 9.45], [5.2, 8.17, 11.08], [6.1, 0.76, 5.14], [0.12, 10.44, 10.98], [3.72, 5.2, 0.74], [2.64, 8.94, 0.04], [6.46, 8.69, 8.0], [8.9, 2.94, 3.7], [11.44, 12.17, 10.86], [1.35, 11.69, 1.33], [4.31, 3.45, 8.12], [12.39, 4.04, 6.18], [10.45, 8.35, 8.82], [12.38, 8.53, 5.77], [12.95, 1.79, 5.98], [12.28, 5.02, 4.08], [4.29, 9.01, 1.66]]}}, "density": {"method": "It's an input.", "g_per_cm3": 1.96}, "pressure": {"method": "The static pressure at that density, in r²SCAN+rVV10 by our DFT code.", "known_error": "It was within 1.5 GPa of VASP's in 19 films. It depends on the quench, and isn't a prediction of a deposited film's stress.", "gpa": 1.7}, "thermal_conductivity": {"method": "Calculated by the harmonic theory of Allen and Feldman, in r²SCAN+rVV10 without spin, by our plane-wave PAW DFT code. That relaxed the cell's atoms again at its volume, to 0.003 eV/Å, and found its force constants by perturbation theory, at 500 eV and the k-point (¼, ¼, ¼). They were interpolated to 4×4×4 wavevectors, with the long-ranged forces of the Born charges. A mode's diffusivity sums its couplings to the others by the heat flux, and we gave that sum's delta function a Gaussian's standard deviation of 1.1 meV, which is four spacings of the lower half of the modes. The modes have Bose–Einstein statistics, and the structure is frozen at every temperature. Anharmonicity, the long free paths of sound waves, any electrons' heat and a film's interfaces are left out.", "known_error": "It failed its check, and can read far too low. For 17 films of silicon nitride, silicon and carbon at room temperature, it gave a median 0.7 of the measured value, and 0.4 to 1.0 for eight in ten. It told them apart no better than one constant does. Hydrogenated silicon came out at a third of the measured value, and a bulk diamond-like carbon at under a tenth. Three carbon films read 0.8 to 1.5 at room temperature, and 0.4 to 0.9 at 100 K.", "at_300_k_w_per_m_k": 0.502, "along_x_y_and_z_at_300_k_w_per_m_k": [0.391, 0.63, 0.485], "by_temperature_w_per_m_k": {"100 K": 0.311, "150 K": 0.397, "200 K": 0.449, "250 K": 0.481, "300 K": 0.502, "400 K": 0.526, "500 K": 0.538, "600 K": 0.545}}, "dielectric_response": {"method": "Perturbation theory in r²SCAN+rVV10 by our DFT code, on a shifted 2×2×2 mesh, with the ions' part from the harmonic modes at Γ. One soft mode can dominate that part in a cell.", "known_error": "These weren't checked against measurements, and defect levels in a quenched cell's gap can inflate them. In 16 cells the electronic constant was a median 7% above that of a method in VASP, and the static one 11%.", "electronic_dielectric_constant": 10.2, "static_dielectric_constant": 11.1, "mean_born_charges_e": {"H": -0.57, "Si": 0.21}}, "run_times": ["r²SCAN+rVV10 relaxation, perturbation theory with a field and Allen–Feldman sums in our DFT code (126 atoms): 2,048 s on 16 vCPUs (AMD EPYC)."]}